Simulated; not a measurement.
{"formula": "SrCaAt4", "space_group": "P2/m", "property": "refractive index and optical absorption", "method": {"name": "r²SCAN with spin–orbit coupling, by independent particles, with the shift that would give HSE06's gap without the coupling, and without excitons, local fields or phonons", "program": "dft", "known_error": "In our tests it missed 15 measured gaps of compounds of Tl, Pb or Bi by 0.4 eV on average, mostly too low, and eight refractive indices were 4% too high."}, "notes": ["Each transition is smeared by 0.1 eV, which limits how well an onset is placed.", "Local fields would lower the index and the absorption most for light polarised perpendicular to its layers. In our tests on four layered semiconductors, that index less the one within the layers was 0.2 to 0.6 too high, so a large birefringence may be half the real one, and a small one many times too small or of the wrong sign.", "The onsets rest on HSE06's gap, which is too narrow in such halides, and leave out excitons, which lower a real edge and so take back part of that error. In our tests on five, that gap lay from 1.5 eV under the measured edge of absorption to 0.3 above it.", "The remaining notes are on the crystal's structure and ground state.", "Nearly all the compounds of At from which the hull is built are copies of like elements' compounds, so a missing competing phase is likelier than usual.", "Spin–orbit coupling, left out unless a result names it, is strong in At. In our r²SCAN tests it raised four astatides' formation energies by 0.2 eV per At atom, lowered KAtF₄'s by as much, and narrowed the astatides' gaps by up to 0.9 eV.", "The gap in r²SCAN+rVV10 is typically 20 to 30% too narrow, by our tests.", "With spin–orbit coupling a gap in r²SCAN+rVV10 is usually too narrow, so it needn't be nearer the real one than the gap without."], "values": {"refractive_index_at_long_wavelengths": 2.1, "electronic_permittivity": 4.41, "refractive_index_at_589_nm": 2.22, "refractive_index_at_589_nm_by_polarisation": {"along a": 2.2, "along b": 2.23, "along c": 2.23}, "birefringence_at_long_wavelengths": 0.021, "birefringence_at_589_nm": 0.03, "abbe_number": 12, "onset_of_direct_absorption_at_1_per_μm_eV": 3.01, "onset_above_band_gap_eV": 0.15, "onset_of_direct_absorption_at_10_per_μm_eV": 3.84, "direct_absorption_at_589_nm_per_μm": 0, "efficiency_of_an_ideal_solar_cell_0.5_μm_thick_by_direct_absorption_percent": 4.5}, "structure": {"cell": {"a": 7.222, "b": 4.662, "c": 8.115, "beta": 90.17}, "sites": [["Sr", "1a", 0, 0, 0], ["Ca", "1f", 0, 0.5, 0.5], ["At", "2m", 0.2585, 0, 0.3445], ["At", "2n", 0.2673, 0.5, 0.8217]], "relaxed_in": "r²SCAN+rVV10", "starting_structure": "a guess, made by putting other elements into another crystal's structure, with its cell estimated from like compounds, by learned potentials and a fit to DFT's volumes"}, "ground_state": {"method": "r²SCAN+rVV10", "program": "dft", "energy_above_hull_meV_per_atom": 4, "magnetic_order": "none"}, "notes_on_the_results": {"notes": ["Every transition is moved up by 0.24 eV, which without the coupling would make the least direct gap 3.71 eV, as in HSE06. The coupling narrows r²SCAN's least direct gap by 0.85 eV, to 2.62 eV, which the shift makes 2.86 eV. It narrows r²SCAN's band gap by 0.85 eV, and the same change turns the 3.71 eV in HSE06 into 2.86 eV.", "The polarisations' onsets lie close together: their spread, from where one reaches 1 per μm to where all do, is 0.06 eV.", "Up to 10 eV, the mean ε₂, smoothed by 0.1 eV, has a peak of 6.2 at 5.6 eV.", "Sunlight (AM1.5G) offers 2.7 mA/cm² above the band gap of 2.86 eV, of which a film 500 nm thick on a mirror, with no reflection at its front, absorbs 1.9. With only the radiative loss of a perfect absorber with that gap, a film's efficiency would be 4.5%.", "Without the coupling, by the same functional and shift, absorption would reach 1 per μm at 3.89 eV, which is 0.18 eV above its band gap of 3.71 eV; the spread between polarisations would be 0.18 eV; the index at 589 nm would be 2.14; the Abbe number would be 17.2; a film's efficiency would be 0.2%."]}, "run_times": {"this_property": ["r²SCAN single point, 2 runs (6 atoms): 14 s (48 k-points) and 38 s (144 k-points) on 4 vCPUs (Intel Xeon).", "r²SCAN single point with band energies, 2 runs (6 atoms, 48 k-points): 20 s (bands at 5 k-points) and 51 s (bands at 84 k-points) on 4 vCPUs (Intel Xeon).", "HSE06 single point with band energies (6 atoms, 24 k-points, bands at 2 k-points): 34 s on 16 vCPUs (Intel Xeon).", "r²SCAN+SOC single point with band energies (6 atoms, 48 k-points, with a search for the band edges over many further k-points): 6.2 min on 16 vCPUs (Intel Xeon).", "r²SCAN+SOC single point with independent-particle optics (6 atoms, 48 k-points, 1,296-point k-mesh for the optics, 112 empty bands): 54 min on 16 vCPUs (Intel Xeon).", "r²SCAN single point with independent-particle optics (6 atoms, 48 k-points, 1,296-point k-mesh for the optics, 56 empty bands): 2.3 min on 16 vCPUs (Intel Xeon).", "r²SCAN single point with independent-particle optics (6 atoms, 60 k-points, 56 empty bands, k·p interpolation between the k-points): 11 min on 4 vCPUs (Intel Xeon).", "Together these used 18 vCPU-hours."]}}